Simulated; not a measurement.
{"formula": "Ga3AlN4", "space_group": "P-43m", "property": "point defect", "of": {"defect": "Mg on Ga's site"}, "method": {"name": "HSE06 supercell at one k-point, with the atoms held where r²SCAN left them after a search in PBEsol, and corrected for its size", "program": "VASP 6.6.1, with our DFT code for the band gap and the permittivities, and pydefect 0.10.1 for the correction", "known_error": "Only two deep acceptors' levels were checked, which were 0.06 and 0.13 eV deeper than measured; it binds localised holes less deeply than our study in r²SCAN, by up to 2 eV in the widest gaps."}, "notes": ["Charges from +1 to −1 were calculated, in a supercell of 72 atoms whose images lie 10.0 Å apart. There, at one mean-value k-point, away from Γ, VASP relaxed seven defect structures with PBEsol, and then, with r²SCAN, the best at each charge that the defect held. A relaxation stops, often at its first step in the second functional, once it is predicted to gain under 4 meV more in the first or 8 meV in the second, and that gain is counted. One that runs out of steps may have up to 50 meV left. The size correction (after Kumagai and Oba) uses a static permittivity of 9.4.", "Only the nearest neighbours are listed, so longer bonds may be left out.", "The remaining notes are on the crystal's structure and ground state.", "The gap in r²SCAN is typically 20 to 30% too narrow, by our tests."], "caution": "Some of these results are doubtful; see the notes after them.", "structure": {"cell": {"a": 4.466}, "sites": [["Ga", "3c", 0, 0.5, 0.5], ["Al", "1a", 0, 0, 0], ["N", "4e", 0.2447, 0.2447, 0.2447]], "relaxed_in": "r²SCAN", "starting_structure": "a calculated one from the Open Quantum Materials Database"}, "values": {"host_band_gap_eV": 3.63, "stable_charges": [0, -1], "further_charges_may_be_stable": true, "transition_levels": [{"charges": "0/-1", "above_valence_band_eV": 0.42, "below_conduction_band_eV": 3.21}]}, "ground_state": {"method": "r²SCAN", "program": "our DFT code", "energy_above_hull_meV_per_atom": 12, "magnetic_order": "none"}, "notes_on_the_results": {"notes": ["VASP then ran HSE06 on two of the defect's structures and on the perfect cell, with the atoms held. Those are the states that were stable in r²SCAN or might become so, and the hybrid hasn't tested any other charge. The valence-band top is the perfect cell's highest level, moved by r²SCAN's step from its k-point to the true top, and the gap of 3.6 eV is HSE06's by our DFT code.", "As the Fermi level rises through the gap, the defect's charge goes from 0 to −1. (0/−1) lies 0.42 eV above the valence-band top and 3.21 eV below the conduction-band bottom. No positive state was found to be stable in the gap (but no starting structure put a second hole into the first one's distortion).", "Counting from the valence-band top, the study from r²SCAN's energies, in the same gap, has (0/−1) at 0.67 eV. That study's energy at a charge of 0 isn't plain r²SCAN's, whose self-interaction tends to spread a carrier. The trapped hole's energy is taken from its orbital, as calculated in the same structure without that carrier.", "At a charge of −1, it has 4 N at 2.03 Å, where Ga had 4 N at 1.95 Å. At a charge of 0, with one unpaired electron and 56% of the atoms' spin on one N, it has 4 N at 2.00 to 2.18 Å, where Ga had 4 N at 1.95 Å.", "With self-interaction taken out, the study in r²SCAN traps a hole 0.67 eV from the valence-band top, at a charge of 0. Methods can differ by half an eV or more on such a carrier, even on one structure.", "HSE06 often makes so wide a gap too narrow, by a few tenths of an eV or, in the widest, by over 2 eV, so levels may lie further from one edge or both than is given, and one just inside the true gap may be missed.", "The remaining notes are on the crystal's structure and ground state.", "Another structure of this formula, one from the Materials Project in space group Pm, lies 8 meV per atom below the crystal."]}, "run_times": {"this_property": ["Our DFT code, r²SCAN single point (8 atoms, 5×5×5 k-mesh): 5 s on 4 vCPUs (AMD EPYC).", "Our DFT code, HSE06 single point (8 atoms, 5×5×5 k-mesh): 6 s on 16 vCPUs (AMD EPYC).", "Our DFT code, r²SCAN single point with band energies (8 atoms, 256 k-points, bands at 4 k-points): 6 s on 4 vCPUs (AMD EPYC).", "Our DFT code, r²SCAN DFPT Γ-point phonons, permittivity and Born charges with their ground state (8 atoms, 256 k-points, further k-points of its own for the field's response): 11 s on 16 vCPUs (AMD EPYC).", "pydefect, finite-size charge corrections, 10 runs: 2 to 3 s each on 4 vCPUs (AMD EPYC), summing to 21 s.", "Its runs, timed or not, include those on the perfect crystal, and the semilocal search for the defect's structures."]}}